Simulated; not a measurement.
{"formula": "LiHfCoSn", "space_group": "F-43m", "property": "orbital make-up of the electronic states", "method": {"name": "r²SCAN, with Löwdin's projections of the states", "program": "our DFT code", "known_error": "In our tests on 61 crystals, our DFT code and VASP agreed within 0.05 eV on a centre and 1 point on a share nine times in ten, but another choice of orbitals often changes a share by 10 to 60% of itself, and typically moves a centre by 0.1 eV, or by 0.3 for an early metal's d and 0.7 for a metal's p."}, "notes": ["Our DFT code projects the states on free atoms' orbitals, made orthogonal by Löwdin's method, and our own script averages over energy, so counts and shares are approximate.", "A shell's centre is the mean energy of the middle 80% of its filled states, over all its element's atoms, and its marks are the means around their 10% and 90% points. Its count includes its share of the bonds, so a formally empty shell has one too.", "Energies are from the valence-band top, and states are counted down to −12 eV, or −17 for Hf 5d, Sn 5s and Sn 5p. A shell may have gaps between its marks, so its centre is a mean and needn't be a level. Weight in a distant band can pull a mark far out, and the centre too.", "The shares of the highest filled and the lowest empty state are means over any states that are degenerate with them. Those within 0.3 eV can differ, since a flatter band nearby can outweigh that state.", "The rest of the states lies in shells that aren't named, such as most elements' outer s, or in no orbital, as between the atoms. Most metals' empty p shells aren't projected on, so their neighbours' counts and shares take in part of that weight.", "These states are calculated without spin–orbit coupling, which would split Hf 5d and Sn 5p.", "The remaining notes are on the crystal's structure and ground state.", "r²SCAN puts the magnetic metals Cr, Fe and Co too low in energy beside many of their compounds, so one that has been made can seem unstable, most of all where that element is among its competing phases.", "In an intermetallic compound, boride, carbide or silicide of a transition metal, the gap in r²SCAN can be too wide as well as too narrow."], "structure": {"cell": {"a": 6.223}, "sites": [["Li", "4a", 0, 0, 0], ["Hf", "4c", 0.25, 0.25, 0.25], ["Co", "4b", 0.5, 0.5, 0.5], ["Sn", "4d", 0.75, 0.75, 0.75]], "relaxed_in": "r²SCAN", "starting_structure": "a calculated one from the Open Quantum Materials Database"}, "values": {"filled_shells": {"Hf 5d": {"electrons_per_atom": 3.3, "centre_eV": -1.85, "lower_mark_eV": -5.4, "upper_mark_eV": -0.4}, "Co 3d": {"electrons_per_atom": 8.0, "centre_eV": -1.17, "lower_mark_eV": -2.6, "upper_mark_eV": -0.4}, "Sn 5s": {"electrons_per_atom": 1.2, "centre_eV": -8.1, "lower_mark_eV": -9.1, "upper_mark_eV": -5.4}, "Sn 5p": {"electrons_per_atom": 3.3, "centre_eV": -3.0, "lower_mark_eV": -4.9, "upper_mark_eV": -0.7}}, "shares_within_0.3_eV_of_the_valence_band_top_percent": {"Co 3d": 52, "Hf 5d": 28, "Sn 5p": 13, "the rest": 7}, "shares_within_0.3_eV_of_the_conduction_band_bottom_percent": {"Co 3d": 51, "Hf 5d": 33, "Sn 5p": 9, "Sn 5s": 1, "the rest": 6}, "shares_of_the_highest_filled_state_percent": {"Co 3d": 65, "Hf 5d": 18, "Sn 5p": 10, "the rest": 7}, "shares_of_the_lowest_empty_state_percent": {"Co 3d": 58, "Hf 5d": 29, "Sn 5p": 7, "the rest": 6}}, "ground_state": {"method": "r²SCAN", "program": "our DFT code", "energy_above_hull_meV_per_atom": 16, "magnetic_order": "none"}, "run_times": {"this_property": ["Our DFT code, r²SCAN single point with density of states (4 atoms, 7×7×7 k-mesh, 16×16×16 k-mesh for the density of states): 14 s on 4 vCPUs (Intel Xeon)."]}}